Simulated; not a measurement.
{"series": "A metal's adatom takes a ligand from the terrace and desorbs (the metal and its face: W on W(110); the element that it takes: Cl; its other ligands, which are O atoms: 0; the atoms of that element on the cell's terrace: 1)", "what_changes": "the atoms of that element that it already has", "about": "These values are gathered from the members' own records, and the series may have further members that aren't given here. A pair of members is compared in the methods that have both. The methods disagree on it if two put it in opposite orders, each by more than any stated margin, and it's otherwise too close to tell if one is within that margin. Signs are counted likewise. A percentage is null where the mean size is within the margin. Agreement between methods doesn't show that they're right.", "quantities": [{"quantity": "the barrier to the ligand's uptake, from the lowest earlier minimum, in eV", "methods_and_checks": ["Plane-wave PAW DFT on slabs in the DFT code, with no zero-point terms. A learned potential proposed the structures, r²SCAN+rVV10 converged them, and any other method is a single point on those. This sort of step hasn't been checked against measurements. In a related check of 14 measured bonds of H, O, Cl and I atoms to metals, r²SCAN+rVV10 overbound by a mean 12% (28% in the four with a halogen), where RPBE erred by 5%. RPBE has no dispersion term, so can put a state that dispersion binds, as it does a large adsorbed molecule, far too high. The methods' agreement is therefore also counted without it. Each member's path starts from just one arrangement. So a difference of several tenths of an eV, or as much as a barrier itself, may only reflect the side from which the ligand comes, or a missed path."], "members": [{"member": "0", "note": "Its own record lists a doubt. The barrier counts from before a move of 1.3 Å to the path's start, whose own saddle wasn't located. Its path ends 0.31 eV above the lowest adsorbed product found. ", "r²SCAN+rVV10": 0.61, "rev-vdW-DF2": 0.55, "RPBE": 0.48}, {"member": "1", "note": "Its own record lists a doubt. The barrier counts from before a move of 2.9 Å to the path's start, whose own saddle wasn't located. ", "r²SCAN+rVV10": 0.77, "rev-vdW-DF2": 0.67, "RPBE": 0.93}, {"member": "2", "note": "Its own record lists a doubt.", "r²SCAN+rVV10": 1.25, "rev-vdW-DF2": 1.15, "RPBE": 0.9}, {"member": "3", "note": "No path was found."}, {"member": "4", "note": "No path was found."}, {"member": "5", "note": "No path was found. In its adsorbed product the adatom has lifted clear of the terrace, so that product isn't like one in which it stays. One of its adsorbed product's ligands still sits in a hollow of the terrace."}], "agreement": {"margin": 0.03, "all methods but RPBE": {"on_each_member's_sign": {"agree": 3, "disagree": 0}, "on_each_pair's_order": {"agree": 3, "disagree": 0}}, "all methods": {"on_each_member's_sign": {"agree": 3, "disagree": 0}, "on_each_pair's_order": {"agree": 2, "disagree": 0, "too_close_to_tell": 1}}, "rev-vdW-DF2 against r²SCAN+rVV10": {"on_each_member's_sign": {"agree": 3, "disagree": 0}, "on_each_pair's_order": {"agree": 3, "disagree": 0}, "mean_difference": -0.0867, "mean_absolute_difference_as_percent_of_the_mean_size": 9.9, "mean_absolute_difference_in_changes_between_members_as_percent_of_their_mean_size": 6.3}, "RPBE against r²SCAN+rVV10": {"on_each_member's_sign": {"agree": 3, "disagree": 0}, "on_each_pair's_order": {"agree": 2, "disagree": 0, "too_close_to_tell": 1}, "mean_difference": -0.107, "mean_absolute_difference_as_percent_of_the_mean_size": 24.3, "mean_absolute_difference_in_changes_between_members_as_percent_of_their_mean_size": 79.7}}}, {"quantity": "the reaction energy of the ligand's uptake, to the lowest adsorbed product found, in eV", "methods_and_checks": ["Plane-wave PAW DFT on slabs in the DFT code, with no zero-point terms. A learned potential proposed the structures, r²SCAN+rVV10 converged them, and any other method is a single point on those. This sort of step hasn't been checked against measurements. In a related check of 14 measured bonds of H, O, Cl and I atoms to metals, r²SCAN+rVV10 overbound by a mean 12% (28% in the four with a halogen), where RPBE erred by 5%. RPBE has no dispersion term, so can put a state that dispersion binds, as it does a large adsorbed molecule, far too high. The methods' agreement is therefore also counted without it."], "members": [{"member": "0", "note": "Its own record lists a doubt.", "r²SCAN+rVV10": 0.05, "rev-vdW-DF2": 0.08, "RPBE": -0.3}, {"member": "1", "note": "Its own record lists a doubt.", "r²SCAN+rVV10": 0.02, "rev-vdW-DF2": -0.09, "RPBE": 0.06}, {"member": "2", "note": "Its own record lists a doubt.", "r²SCAN+rVV10": 0.99, "rev-vdW-DF2": 0.91, "RPBE": 0.63}, {"member": "3", "note": "Its own record lists a doubt.", "r²SCAN+rVV10": 0.59, "rev-vdW-DF2": 0.55, "RPBE": 0.81}, {"member": "4", "note": "Its own record lists a doubt.", "r²SCAN+rVV10": 0.88, "rev-vdW-DF2": 0.84, "RPBE": 0.63}, {"member": "5", "note": "Its own record lists a doubt. In its adsorbed product the adatom has lifted clear of the terrace, so that product isn't like one in which it stays. One of its adsorbed product's ligands still sits in a hollow of the terrace.", "r²SCAN+rVV10": 3.78, "rev-vdW-DF2": 3.65, "RPBE": 2.86}], "agreement": {"margin": 0.03, "all methods but RPBE": {"on_each_member's_sign": {"agree": 5, "disagree": 0, "too_close_to_tell": 1}, "on_each_pair's_order": {"agree": 14, "disagree": 0, "too_close_to_tell": 1}}, "all methods": {"on_each_member's_sign": {"agree": 4, "disagree": 2}, "on_each_pair's_order": {"agree": 11, "disagree": 3, "too_close_to_tell": 1}}, "rev-vdW-DF2 against r²SCAN+rVV10": {"on_each_member's_sign": {"agree": 5, "disagree": 0, "too_close_to_tell": 1}, "on_each_pair's_order": {"agree": 14, "disagree": 0, "too_close_to_tell": 1}, "mean_difference": -0.0617, "mean_absolute_difference_as_percent_of_the_mean_size": 6.8, "mean_absolute_difference_in_changes_between_members_as_percent_of_their_mean_size": 4.8}, "RPBE against r²SCAN+rVV10": {"on_each_member's_sign": {"agree": 4, "disagree": 1, "too_close_to_tell": 1}, "on_each_pair's_order": {"agree": 11, "disagree": 2, "too_close_to_tell": 2}, "mean_difference": -0.27, "mean_absolute_difference_as_percent_of_the_mean_size": 33.9, "mean_absolute_difference_in_changes_between_members_as_percent_of_their_mean_size": 31.9}}}, {"quantity": "the desorption energy of the lowest adsorbed product found, in eV", "methods_and_checks": ["Plane-wave PAW DFT on slabs in the DFT code, with no zero-point terms. A learned potential proposed the structures, r²SCAN+rVV10 converged them, and any other method is a single point on those. This sort of step hasn't been checked against measurements. In a related check of 14 measured bonds of H, O, Cl and I atoms to metals, r²SCAN+rVV10 overbound by a mean 12% (28% in the four with a halogen), where RPBE erred by 5%. RPBE has no dispersion term, so can put a state that dispersion binds, as it does a large adsorbed molecule, far too high. The methods' agreement is therefore also counted without it."], "members": [{"member": "0", "note": "Its own record lists a doubt.", "r²SCAN+rVV10": 7.13, "rev-vdW-DF2": 7.35, "RPBE": 6.35}, {"member": "1", "note": "Its own record lists a doubt.", "r²SCAN+rVV10": 6.95, "rev-vdW-DF2": 7.06, "RPBE": 5.57}, {"member": "2", "note": "Its own record lists a doubt.", "r²SCAN+rVV10": 5.78, "rev-vdW-DF2": 5.75, "RPBE": 4.19}, {"member": "3", "note": "Its own record lists a doubt.", "r²SCAN+rVV10": 5.56, "rev-vdW-DF2": 5.4, "RPBE": 3.29}, {"member": "4", "note": "Its own record lists a doubt.", "r²SCAN+rVV10": 6.13, "rev-vdW-DF2": 5.65, "RPBE": 3.55}, {"member": "5", "note": "Its own record lists a doubt. In its adsorbed product the adatom has lifted clear of the terrace, so that product isn't like one in which it stays. One of its adsorbed product's ligands still sits in a hollow of the terrace.", "r²SCAN+rVV10": 3.82, "rev-vdW-DF2": 3.06, "RPBE": 1.52}], "agreement": {"margin": 0.03, "all methods but RPBE": {"on_each_member's_sign": {"agree": 6, "disagree": 0}, "on_each_pair's_order": {"agree": 14, "disagree": 1}}, "all methods": {"on_each_member's_sign": {"agree": 6, "disagree": 0}, "on_each_pair's_order": {"agree": 14, "disagree": 1}}, "rev-vdW-DF2 against r²SCAN+rVV10": {"on_each_member's_sign": {"agree": 6, "disagree": 0}, "on_each_pair's_order": {"agree": 14, "disagree": 1}, "mean_difference": -0.183, "mean_absolute_difference_as_percent_of_the_mean_size": 5.0, "mean_absolute_difference_in_changes_between_members_as_percent_of_their_mean_size": 32.3}, "RPBE against r²SCAN+rVV10": {"on_each_member's_sign": {"agree": 6, "disagree": 0}, "on_each_pair's_order": {"agree": 14, "disagree": 1}, "mean_difference": -1.82, "mean_absolute_difference_as_percent_of_the_mean_size": 30.8, "mean_absolute_difference_in_changes_between_members_as_percent_of_their_mean_size": 59.0}}}, {"quantity": "the reaction energy, to the product in the gas, in eV", "methods_and_checks": ["Plane-wave PAW DFT on slabs in the DFT code, with no zero-point terms. A learned potential proposed the structures, r²SCAN+rVV10 converged them, and any other method is a single point on those. This sort of step hasn't been checked against measurements. In a related check of 14 measured bonds of H, O, Cl and I atoms to metals, r²SCAN+rVV10 overbound by a mean 12% (28% in the four with a halogen), where RPBE erred by 5%. RPBE has no dispersion term, so can put a state that dispersion binds, as it does a large adsorbed molecule, far too high. The methods' agreement is therefore also counted without it."], "members": [{"member": "0", "note": "Its own record lists a doubt.", "r²SCAN+rVV10": 7.18, "rev-vdW-DF2": 7.43, "RPBE": 6.06}, {"member": "1", "note": "Its own record lists a doubt.", "r²SCAN+rVV10": 6.97, "rev-vdW-DF2": 6.96, "RPBE": 5.62}, {"member": "2", "note": "Its own record lists a doubt.", "r²SCAN+rVV10": 6.78, "rev-vdW-DF2": 6.65, "RPBE": 4.82}, {"member": "3", "note": "Its own record lists a doubt.", "r²SCAN+rVV10": 6.16, "rev-vdW-DF2": 5.95, "RPBE": 4.1}, {"member": "4", "note": "Its own record lists a doubt.", "r²SCAN+rVV10": 7.01, "rev-vdW-DF2": 6.49, "RPBE": 4.18}, {"member": "5", "note": "Its own record lists a doubt. In its adsorbed product the adatom has lifted clear of the terrace, so that product isn't like one in which it stays. One of its adsorbed product's ligands still sits in a hollow of the terrace.", "r²SCAN+rVV10": 7.6, "rev-vdW-DF2": 6.7, "RPBE": 4.38}], "agreement": {"margin": 0.03, "all methods but RPBE": {"on_each_member's_sign": {"agree": 6, "disagree": 0}, "on_each_pair's_order": {"agree": 11, "disagree": 4}}, "all methods": {"on_each_member's_sign": {"agree": 6, "disagree": 0}, "on_each_pair's_order": {"agree": 10, "disagree": 5}}, "rev-vdW-DF2 against r²SCAN+rVV10": {"on_each_member's_sign": {"agree": 6, "disagree": 0}, "on_each_pair's_order": {"agree": 11, "disagree": 4}, "mean_difference": -0.253, "mean_absolute_difference_as_percent_of_the_mean_size": 4.8, "mean_absolute_difference_in_changes_between_members_as_percent_of_their_mean_size": 87.2}, "RPBE against r²SCAN+rVV10": {"on_each_member's_sign": {"agree": 6, "disagree": 0}, "on_each_pair's_order": {"agree": 10, "disagree": 5}, "mean_difference": -2.09, "mean_absolute_difference_as_percent_of_the_mean_size": 30.1, "mean_absolute_difference_in_changes_between_members_as_percent_of_their_mean_size": 178.2}}}]}